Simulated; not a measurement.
{"title": "A matched pair for the selective deposition of Ru: Ru(EtCp)₂, with SiMe₂(NMe₂)₂ as the inhibitor, on TaN(100) and on SiOCH", "precursor": "Ru(EtCp)₂ [bis(ethylcyclopentadienyl)ruthenium]", "inhibitor": "SiMe₂(NMe₂)₂ [bis(dimethylamino)dimethylsilane]", "co-reactant": "H₂ [hydrogen]", "series": ["Selective deposition: Ru(EtCp)₂ [bis(ethylcyclopentadienyl)ruthenium], after SiMe₂(NMe₂)₂ [bis(dimethylamino)dimethylsilane], on two surfaces. The first is each member in turn, and the second is methylated amorphous SiO₂ (a model of SiOCH), with 2.8 Si–CH₃ and 1.4 OH per nm²", "Selective deposition: Ru(EtCp)₂ [bis(ethylcyclopentadienyl)ruthenium], after each inhibitor, on two surfaces. The first is bare cubic TaN(100), distorted, and the second is methylated amorphous SiO₂ (a model of SiOCH), with 2.8 Si–CH₃ and 1.4 OH per nm²"], "method": "Plane-wave PAW DFT, on periodic slabs. Learned potentials quenched any glass and proposed the poses and paths, and r²SCAN+rVV10 refined the lowest, so it gives the structures, bond lengths and charges. The other functionals' energies are single points on those structures, with hybrids only where the slab has a gap. A lower pose or path may exist, and only a few sorts of first reaction were searched. On a layer those were up to three sorts at what is left of the surface, and one attack on the inhibitor.", "known_errors": "Such calculations failed our test of whether they predict a measured selectivity. A kinetic rule, which we fixed beforehand, turned their energies into a call of growth on one surface, on the other, or with no selectivity. It was right for 22 of 50 published cases (44%), where always saying “no selectivity” is right for 25. Of the 25 selective cases it got 6 and had 3 backwards, and it called 9 of the other 25 selective. Where all the functionals agreed it was right for 19 of 38. On 24 further cases it got 11, as does that same guess. This tests the slabs, the energies and that rule together, and says nothing of any one energy's accuracy. The simpler comparisons of rates that are given here weren't tested themselves, and neither they nor the methods' agreement should be read as a forecast of whether or where a film grows. Each surface is one small, ideal patch, which is taken to stay as it is. A rate is that of the most reactive site that was found, however scarce, so a face with few such sites can seem as reactive as one with many. Steps, grain boundaries, dirt, later reactions, the precursor's decomposition in the gas and the growth of nuclei are left out, so a ratio of first steps' rates isn't a film's selectivity. This method's transition states missed our check against measurements: r²SCAN+rVV10 put 18 of 19, mostly of small molecules on silicon and metals, lower against the gas than experiments do, and was off by 0.38 eV on average (76% of their mean size, or 3.7 decades in a rate at 250 °C), and rev-vdW-DF2 by 0.30 eV (59%). A second check judged r²SCAN+rVV10's mean errors by pass marks that we fixed beforehand. Its measurements are mostly of small molecules, and its desorptions mostly of weakly bound ones, near 200 K. The 55 free-energy barriers to desorption from metals were 22% off, mostly too high, which passes, but is no better than guessing one value for all (rev-vdW-DF2 was 30% off, mostly too low, and misses). Without Au and Ag r²SCAN+rVV10's error is 32%, which would miss. The 31 on bare oxides and graphite were 18% off, which passes (rev-vdW-DF2 was 29% off, and misses). The 20 prefactors of desorption were 1.5 decades off, mostly too high, which only just passes, but is no better than guessing one value for all. The 16 free-energy barriers to a first reaction on metals were 26% off, mostly too low, which misses (rev-vdW-DF2 was 26% off, mostly too low, and misses). The 14 free-energy barriers to a layer's decomposition on metals were 51% off, mostly too high, which misses, and is no better than guessing one value for all (rev-vdW-DF2 was 50% off, and misses). The worst was four times too high, in a perfect layer that left its fragments no free site, and 3 more layers gave no value. The 10 chances that a precursor reacts at a collision were 4.2 decades off, too high in 8, which misses, and is no better than guessing one value for all (rev-vdW-DF2 was 4.0 decades off, too high in 8, and misses). About half of those references are our estimates from the dose that saturates a face, whereas the calculation is for its best site. The 12 chances that H₂ or CH₄ reacts at a collision with a metal were 1.6 decades off, too high in 12, which passes (rev-vdW-DF2 was 1.0 decades off, too high in 10, and passes). The 43 full layers' densities were 27% off, which misses. On metals the outcome was right for 42 of 43 molecules that react on heating, and 18 of 27 that leave whole, which misses. Another 5 of its slowest cases hadn't ended. No rate was checked for a precursor of Mo, Ru or Hf, on a native oxide, or for any precursor on a layer. The TaN(100) slab isn't in its lowest form. The values here count from the slab as it was prepared, unless they say otherwise. We didn't test whether a state has taken a lower form. Our TaN(100) has only three planes, which may be too few. The SiOCH slab may not be in its lowest form. ", "definitions": "Energies are electronic ones, in eV, with no zero-point term. A binding energy, a top and a reaction energy count from the surface and the molecule apart, and are negative where they lie lower. A reaction's top is its highest saddle, or what stands in for one, and its products may lie higher still. Its barrier is that top above the whole molecule's bound state, as it's given. No barrier was searched between that state and the gas or a path's start, so the desorption barrier is taken as the binding's size. A reaction's values are those of the site where its path was followed, and its product may lie lower at another. A table of the fastest reaction's rates takes each method's own fastest at each temperature. But on a layer each reaction's way in from the gas was followed too, and gives the top where it's the harder step. A layer's loss counts from the intact layer, with any co-reactant apart. It's that of one of the better-held molecules, so a weaker one may go sooner, and the last ones later. A method that has no value for it is given r²SCAN+rVV10's in the fates. Those and the uptakes are a freshly dosed layer's, before any co-reactant. A star marks what is bound to the surface, and ·H a molecule or ligand that has taken up a hydrogen.", "rates": {"about": "Rates are by transition-state theory, from each named method's energies on r²SCAN+rVV10's structures, with a value for each temperature. The spread is the range of the methods' logarithms. rev-vdW-DF2 and optB88-vdW are close kin, so their agreement shows little. Gases are ideal, with their translation, rigid rotation, symmetry number and spin. Calculated vibrations are r²SCAN+rVV10's harmonic ones, of the whole molecule and of the surface's light atoms that it engages. A small imaginary one counts as real, and any under 50 cm⁻¹ is raised to that. Estimated vibrations come from a rule of ours, which turns a gas's rigid motions into soft vibrations and is fitted to calculated ones, so their prefactors are only typical ones. On 919 calculated states, most of them outside that fit, it misses the free energy's thermal part by 12% on average (about 13-fold in a rate at 280 °C), and by far more with bulky ligands, so it's shifted to match a like calculated state where there is one. For a bulky precursor that is bonded or reacting on an insulator's layer, that shift instead comes from fits of ours to how tightly its structure is held, made on about 4,000 calculated states. With each face left out in turn, they miss those states' thermal part by 5% on average (about threefold in a rate at 250 °C). They're less sure in the most crowded states, and at a top that is no saddle. On a conductor's layer the same fits are used, and are less sure, since they were made on insulators. They're corrected there by half of their mean miss on the clean face, for that precursor or else for others. Every site is taken to cover 0.2 nm², to match the calculated one, to ignore its neighbours and to trap each molecule that strikes it while it's empty. Desorption follows from that by detailed balance. “At once” marks a constant over kT/h, about 10¹³ s⁻¹, where this theory fails and no spread is given. A reaction's rate is how fast an unreacted site is converted for good, if that were its only reaction. A product can fall back until its by-product leaves, or until a further step uses it up, which is assumed to take a second. Only the time that a site spends unreacted is counted, so a rate can exceed that step's. A layer's group that leaves as a molecule counts as lost only once it's in the gas. An H atom that splits off an arriving molecule on a metal is assumed not to return. The rate includes the wait for a molecule, so it can't exceed the collisions, and methods that all reach that limit may still differ on the barrier. Tunnelling, other conformers and a weakly bound molecule's free gliding are left out, so the spread isn't the whole error. These are single steps on an ideal face, and not rates of growth.", "celsius": [150, 250, 350], "pressures_Pa": {"precursor": 10, "inhibitor": 100, "co-reactant": 100}}, "surfaces": {"TaN(100)": {"is": "bare cubic TaN(100), distorted", "note": "Real cubic TaN has vacancies. This perfect, thin slab distorts, which lifts one top N in four and lowers the energy by about 0.17 eV for each top Ta. That pattern is this cell's, not a measured one, and an adsorbate can change it.", "work_function_eV": {"r²SCAN+rVV10": 3.34}}, "SiOCH": {"is": "methylated amorphous SiO₂ (a model of SiOCH), with 2.8 Si–CH₃ and 1.4 OH per nm²", "note": "This is one patch of 1.5 nm² of one glass, whose sites differ from each other and from other patches'. It has strained small rings, and hollows about 5 Å deep. Its methyls are all on top, where a real low-k film also has them inside, and often pores.", "slab's_band_edges_from_the_vacuum_eV": {"r²SCAN+rVV10": {"highest_filled": -7.73, "lowest_empty": -1.43}, "HSE06-D3(BJ)": {"highest_filled": -8.57, "lowest_empty": -1.24}}}}, "precursor_on_the_clean_surfaces": {"TaN(100)": {"cell": "1.54 nm², 96 atoms before the gas, 3×3 k-points and 510 eV", "doubts": ["Some of these results are doubtful; see the notes after them."], "whole_molecule": {"held_by": "no bond or hydrogen bond, going by distances", "shortest_distances_Å": {"its H to the face's Ta": 2.38}, "bader_charge_of_the_bound_molecule_e": -0.04, "binding_energy_eV": {"r²SCAN+rVV10": -1.19, "rev-vdW-DF2": -0.9, "optB88-vdW": -1.09, "spread": "0.29 eV (24%)"}, "vibrations": "calculated", "desorption": {"log10_prefactor_per_second_at_250_C": 17.5, "log10_rate_constant_per_second": {"r²SCAN+rVV10": [4.3, 6.8, 8.5], "rev-vdW-DF2": [7.7, 9.6, 10.9], "optB88-vdW": [5.4, 7.8, 9.3], "spread": [3.4, 2.8, 2.4]}}}, "fastest_reaction_by_r²SCAN+rVV10_at_250_C": {"equation": "Ru(EtCp)₂ → Ru(EtCp)* + EtCp*", "doubts": ["Some of these results are doubtful; see the notes after them."], "sort": "scission of its Ru–EtCp bond", "lengths_at_its_top_Å": {"Ru–C, parting": 2.4}, "bader_charge_of_the_gas's_atoms_at_its_end_e": -1.03, "vibrations": "calculated", "notes_on_the_results": {"doubts": ["One of its bonds parts where no saddle was located, so its saddle is that of another stage.", "Its reaction energy is that of a lower form of the product, to which no way was calculated."]}}, "other_reactions": [{"equation": "Ru(EtCp)₂ → C₁₄H₁₇Ru* + H*, by C–H scission, on the face's metal atoms", "doubts": ["Some of these results are doubtful; see the notes after them."], "notes_on_the_results": {"doubts": ["Its reaction energy is that of a lower form of the product, to which no way was calculated."]}}, {"equation": "Ru(EtCp)₂ → C₁₄H₁₇Ru* + H*, by C–H scission, with the H going to the face's N", "notes_on_the_results": {"doubts": ["At 250 °C its product mostly falls back."]}}], "notes_on_the_results": {"doubts": ["The single point of the bound molecule has a force of 0.10 eV/Å, where the run that made its structure had 0.02. That run had no spin, and the single point has moments."]}}, "SiOCH": {"cell": "1.45 nm², 109 atoms before the gas, 1×1 k-points and 540 eV", "whole_molecule": {"held_by": "no bond or hydrogen bond, going by distances", "shortest_distances_Å": {"its C to the face's H": 2.1}, "bader_charge_of_the_bound_molecule_e": 0.03, "binding_energy_eV": {"r²SCAN+rVV10": -0.84, "rev-vdW-DF2": -0.77, "optB88-vdW": -1.1, "HSE06-D3(BJ)": -0.97, "ωB97M-V": -0.9, "spread": "0.33 eV (39%)"}, "vibrations": "calculated", "desorption": {"log10_prefactor_per_second_at_250_C": 17.3, "log10_rate_constant_per_second": {"r²SCAN+rVV10": [8.6, 11.4], "rev-vdW-DF2": [9.3, 10.9, 11.9], "optB88-vdW": [7.8, 9.3], "HSE06-D3(BJ)": [7.0, 9.0], "ωB97M-V": [7.8, 9.6, 10.8]}}}, "fastest_reaction_by_r²SCAN+rVV10_at_250_C": {"equation": "O–H* + Ru(EtCp)₂ → O–Ru(EtCp)* + EtCpH", "doubts": ["Some of these results are doubtful; see the notes after them."], "sort": "exchange of its EtCp with the face's O–H", "lengths_at_its_top_Å": {"O–H, parting": 1.24, "H–C, forming": 1.35, "Ru–O, forming": 2.17}, "reaction_energy_with_the_by_product_in_the_gas_eV": {"r²SCAN+rVV10": 1.98, "rev-vdW-DF2": 1.89, "optB88-vdW": 1.57, "HSE06-D3(BJ)": 1.96, "ωB97M-V": 2.02, "spread": "0.45 eV (23%)"}, "desorption_barrier_of_the_by_product_eV": {"r²SCAN+rVV10": 1.73, "rev-vdW-DF2": 1.62, "optB88-vdW": 1.71, "HSE06-D3(BJ)": 1.57, "ωB97M-V": 1.57, "spread": "0.16 eV (9%)"}, "vibrations": "calculated", "log10_prefactor_per_second_at_250_C": 12.2, "notes_on_the_results": {"doubts": ["A stretch of its way has no located saddle, and a higher one may lie there."]}}}}, "inhibitor_on_the_clean_surfaces": {"SiOCH": {"cell": "1.45 nm², 109 atoms before the gas, 1×1 k-points and 540 eV", "whole_molecule": {"held_by": "1 hydrogen bond between its N and the face's H", "shortest_distances_Å": {"its N to the face's H": 1.6}, "bader_charge_of_the_bound_molecule_e": 0.1, "binding_energy_eV": {"r²SCAN+rVV10": -0.92, "rev-vdW-DF2": -0.86, "optB88-vdW": -1.1, "HSE06-D3(BJ)": -0.95, "ωB97M-V": -0.9, "spread": "0.24 eV (26%)"}, "vibrations": "calculated", "desorption": {"log10_prefactor_per_second_at_250_C": 18.3, "log10_rate_constant_per_second": {"r²SCAN+rVV10": [8.5, 10.4, 11.6], "rev-vdW-DF2": [9.1, 10.8, 12.0], "optB88-vdW": [6.3, 8.6, 10.1], "HSE06-D3(BJ)": [8.0, 10.0, 11.3], "ωB97M-V": [8.6, 10.5, 11.7], "spread": [2.8, 2.2, 1.9]}}}, "fastest_reaction_by_r²SCAN+rVV10_at_250_C": {"equation": "O–H* + SiMe₂(NMe₂)₂ → O–SiMe₂(NMe₂)* + HNMe₂", "sort": "exchange of its NMe₂ with the face's O–H", "lengths_at_its_top_Å": {"O–H, parting": 1.72, "H–N, forming": 1.04, "Si–O, forming": 2.26}, "reaction_energy_with_the_by_product_in_the_gas_eV": {"r²SCAN+rVV10": -1.1, "rev-vdW-DF2": -1.01, "HSE06-D3(BJ)": -1.18, "ωB97M-V": -1.14}, "desorption_barrier_of_the_by_product_eV": {"r²SCAN+rVV10": 0.42, "rev-vdW-DF2": 0.39, "optB88-vdW": 0.57, "HSE06-D3(BJ)": 0.47, "ωB97M-V": 0.46, "spread": "0.18 eV (43%)"}, "vibrations": "calculated", "log10_prefactor_per_second_at_250_C": 11.1}}}, "inhibitor_layers": {"TaN(100)": {"form": "a layer of SiC₄H₁₂N and C₂H₆N from SiMe₂(NMe₂)₂, held by Si–N and N–Ta bonds (SiMe₂(NMe₂)₂ → SiC₄H₁₂N* + C₂H₆N*)", "doubts": ["Some of these results are doubtful; see the notes after them."], "molecules_in_the_cell": 2, "molecules_per_nm2": 1.3, "height_Å": 4.0, "bonds_to_the_face_of_its_largest_fragment": {"Si–N": {"for_each_molecule": 1.0, "mean_Å": 1.73}, "N–Ta": {"for_each_molecule": 1.0, "mean_Å": 2.4}}, "share_of_the_face_hidden_from_above": 0.8, "widest_opening_from_above_Å": 3.5, "widest_opening_with_one_missing_Å": 6.9, "energy_of_adding_the_first_eV": {"r²SCAN+rVV10": -2.71, "rev-vdW-DF2": -2.25, "optB88-vdW": -2.48, "spread": "0.46 eV (17%)"}, "loss_by_heat": {"equation": "C₄H₁₂NSi* → CH₃* + C₃H₉NSi*", "doubts": ["Only the scission of one of each molecule's Si–C bonds was searched. Its other bonds may part far sooner.", "Some of these results are doubtful; see the notes after them."], "reaction_energy_eV": {"r²SCAN+rVV10": 0.35, "rev-vdW-DF2": 0.48, "optB88-vdW": 0.48, "spread": "0.13 eV (37%)"}, "vibrations": "calculated and estimated", "log10_rate_of_crossing_its_top_per_molecule_per_second": {"r²SCAN+rVV10": [-5.2, 0.6], "rev-vdW-DF2": [-4.1, -0.9, 1.3], "optB88-vdW": [-5.1, -1.7, 0.7]}, "notes_on_the_results": {"doubts": ["By r²SCAN+rVV10 at 250 °C its product mostly falls back, so its rate of crossing is an upper limit on its decomposing by this path.", "In C₄H₁₂NSi* → CH₃* + C₃H₉NSi* nothing was followed to the gas. Its products lie where the path ended, which may be far above their lowest places. So the molecule may decompose nearly as fast as it crosses that top."]}}, "notes_on_the_results": {"doubts": ["The program warned of the clean slab (uncompensated moments).", "The program warned of the cell with 1 molecule (changed order).", "The single point of the cell with 2 molecules lies 0.05 eV below its relaxation's last energy, so the two are in unlike electronic states.", "The program warned of the cell with 2 molecules (changed order).", "The program warned of the cell with 3 molecules (density in vacuum)."]}}, "SiOCH": {"form": "a layer of SiC₄H₁₂N from SiMe₂(NMe₂)₂, held by Si–O bonds, in place of some of the face's H (SiMe₂(NMe₂)₂ + H* → SiC₄H₁₂N* + C₂H₇N)", "doubts": ["Some of these results are doubtful; see the notes after them."], "molecules_in_the_cell": 1, "molecules_per_nm2": 0.7, "height_Å": 3.2, "bonds_to_the_face": {"Si–O": {"for_each_molecule": 1.0, "mean_Å": 1.64}}, "share_of_the_face_hidden_from_above": 0.26, "widest_opening_from_above_Å": 9.1, "face's_protons_left_in_the_cell": {"O–H": 1}, "energy_of_adding_the_first_eV": {"r²SCAN+rVV10": -1.12, "rev-vdW-DF2": -1.04, "optB88-vdW": -1.25, "HSE06-D3(BJ)": -1.21, "ωB97M-V": -1.17, "spread": "0.21 eV (19%)"}, "loss_by_H₂": {"equation": "C₄H₁₂NSi* + H₂ → C₄H₁₃NSi + H*", "reaction_energy_with_the_by_product_in_the_gas_eV": {"r²SCAN+rVV10": 1.63, "rev-vdW-DF2": 1.53, "HSE06-D3(BJ)": 1.63, "ωB97M-V": 1.66}, "vibrations": "calculated", "log10_rate_per_molecule_per_second": {"r²SCAN+rVV10": [-27.3, -21.5, -17.5], "rev-vdW-DF2": [-25.9, -20.4, -16.6], "optB88-vdW": [-27.0, -21.2, -17.3], "HSE06-D3(BJ)": [-27.5, -21.6, -17.6], "ωB97M-V": [-28.9, -18.6]}}, "notes_on_the_results": {"doubts": ["The layer that we call full hides 26% of the face, not counting the face's own groups, and has an opening 9.1 Å wide. One more molecule can be added, and only our criterion on its energy stops the layer there."]}}}, "precursor_on_a_full_layer": {"TaN(100)": {"note": "These take the layer as given, though r²SCAN+rVV10 doesn't show it to stay at 350 °C.", "cell": "1.54 nm², with 150 atoms in the slab and its layer, 3×3 k-points and a cutoff of 510 eV", "not_searched": ["The products of scission of its Ru–EtCp bond didn't keep their bonds as DFT relaxed them."], "whole_molecule": {"held_by": "no bond or hydrogen bond, going by distances", "shortest_distances_Å": {"its H to an inhibitor's H": 2.09}, "height_of_its_Ru_above_the_undisturbed_layer's_highest_heavy_atom_Å": 2.1, "bader_charge_of_the_bound_molecule_e": -0.02, "binding_energy_eV": {"r²SCAN+rVV10": -0.82, "rev-vdW-DF2": -0.7, "optB88-vdW": -0.97, "spread": "0.27 eV (33%)"}, "vibrations": "estimated", "desorption": {"log10_prefactor_per_second_at_250_C": 18.2, "log10_rate_constant_per_second": {"r²SCAN+rVV10": [9.8, 11.5], "rev-vdW-DF2": [11.3, 12.6, "at once"], "optB88-vdW": [8.0, 10.0, 11.3]}}}, "fastest_reaction_by_r²SCAN+rVV10_at_250_C": {"equation": "Ru(EtCp)₂ → C₁₄H₁₇Ru* + H*, by C–H scission, with the H going to the face's N", "doubts": ["Some of these results are doubtful; see the notes after them."], "sort": "scission of one of its C–H bonds at the face's N", "lengths_at_its_top_Å": {"C–H, parting": 1.41}, "reaction_energy_eV": {"r²SCAN+rVV10": -0.42, "rev-vdW-DF2": 0.02, "optB88-vdW": -0.33, "spread": "0.44 eV (105%)"}, "vibrations": "estimated", "notes_on_the_results": {"doubts": ["By r²SCAN+rVV10 at 250 °C its product mostly falls back, so its rate rests on the assumed further step, and would be higher if that is quicker.", "Its saddle wasn't followed down to the reactants and the products."]}}}, "SiOCH": {"cell": "1.45 nm², with 126 atoms in the slab and its layer, 1×1 k-points and a cutoff of 540 eV", "whole_molecule": {"held_by": "no bond or hydrogen bond, going by distances", "shortest_distances_Å": {"its H to the face's O": 2.52}, "height_of_its_Ru_above_the_undisturbed_layer's_highest_heavy_atom_Å": 0.2, "bader_charge_of_the_bound_molecule_e": 0.01, "binding_energy_eV": {"r²SCAN+rVV10": -0.76, "rev-vdW-DF2": -0.7, "optB88-vdW": -1.03, "HSE06-D3(BJ)": -0.87, "ωB97M-V": -0.88, "spread": "0.33 eV (43%)"}, "vibrations": "estimated", "desorption": {"log10_prefactor_per_second_at_250_C": 18.2, "log10_rate_constant_per_second": {"r²SCAN+rVV10": [10.5, 12.0, 13.0], "rev-vdW-DF2": [11.2, 12.6, "at once"], "optB88-vdW": [7.3, 9.4, 10.8], "HSE06-D3(BJ)": [12.1], "ωB97M-V": [9.1, 10.9, 12.0]}}}, "fastest_reaction_by_r²SCAN+rVV10_at_250_C": {"equation": "O–H* + Ru(EtCp)₂ → O–Ru(EtCp)* + EtCpH", "doubts": ["Some of these results are doubtful; see the notes after them."], "sort": "exchange of its EtCp with the face's O–H", "lengths_at_its_top_Å": {"O–H, parting": 1.25, "H–C, forming": 1.35, "Ru–O, forming": 2.15}, "reaction_energy_with_the_by_product_in_the_gas_eV": {"r²SCAN+rVV10": 2.4, "rev-vdW-DF2": 2.39, "optB88-vdW": 2.01, "HSE06-D3(BJ)": 2.4, "ωB97M-V": 2.39, "spread": "0.39 eV (16%)"}, "desorption_barrier_of_the_by_product_eV": {"r²SCAN+rVV10": 1.46, "rev-vdW-DF2": 1.44, "optB88-vdW": 1.54, "HSE06-D3(BJ)": 1.3, "ωB97M-V": 1.3, "spread": "0.24 eV (16%)"}, "vibrations": "estimated", "log10_prefactor_per_second_at_250_C": 13.1, "notes_on_the_results": {"doubts": ["Its saddle wasn't followed down to the reactants and the products."]}}}}, "precursor_on_a_layer_with_one_molecule_missing": {"TaN(100)": {"note": "These take the layer as given, though r²SCAN+rVV10 doesn't show it to stay at 350 °C.", "cell": "1.54 nm², with 123 atoms in the slab and its layer, 3×3 k-points and a cutoff of 510 eV", "not_searched": ["The products of scission of its Ru–EtCp bond didn't keep their bonds as DFT relaxed them."], "whole_molecule": {"held_by": "bonding of its C to the face's Ta and bonding of its Ru to the face's N", "shortest_distances_Å": {"its Ru to the face's N": 2.13, "its C to the face's Ta": 2.26}, "height_of_its_Ru_above_the_undisturbed_layer's_highest_heavy_atom_Å": -1.0, "bader_charge_of_the_bound_molecule_e": -0.81, "binding_energy_eV": {"r²SCAN+rVV10": -1.35, "rev-vdW-DF2": -0.91, "optB88-vdW": -1.39, "spread": "0.48 eV (36%)"}, "vibrations": "estimated", "desorption": {"log10_prefactor_per_second_at_250_C": 18.3, "log10_rate_constant_per_second": {"r²SCAN+rVV10": [3.1, 6.0, 8.0], "rev-vdW-DF2": [8.4, 11.6], "optB88-vdW": [2.6, 5.7, 7.7]}}}}, "SiOCH": "The cell holds one molecule, so this is the clean surface."}, "comparison": {"about": "These are calculated steps on ideal slabs, and no forecast of whether or where a film grows, even where the methods agree. A rule that we built on such steps called 22 of 50 published cases of selective deposition rightly (44%), where always saying “no selectivity” gets 25. What follows comes from the same states as the rates above. The precursor's uptake is how often an empty site gains it for at least a second. Where the bound molecule stays that long, every collision is assumed to count, less any that a calculated saddle before that state turns back. Otherwise it's the collisions times the chance of its likeliest reaction that leaves its central atom there. It has a range where a product can fall back or carry that atom off, or where the whole molecule, if it ignored its neighbours, would fill most sites but leaves within a second, as the further step that uses that state up takes a second or no time. Where r²SCAN+rVV10 has a by-product leave within that second, its calculated exit is the further step, and gives no range. By our own criterion the inhibitor stays where a lone molecule takes the layer's form within 100 s at 100 Pa, and then can't return to the gas within a second. A form that loses an H to a metal, or an acidic one to a bare metallic nitride's N or a metal's adsorbed O (whose hop to the metal is assumed), stays instead unless it's over 0.2 eV uphill in free energy, with that H adsorbed or gone as H₂ at 0.1 Pa, and always where we lack the H's energy. The layer is then taken to be complete, unless heat removes one of its molecules, or takes one over the top of a scission on a metal (other than a β hydrogen's), within a second, which may only thin it, and the precursor then has no rate. Nor has it where a form that wouldn't last crosses such a top, or loses one of two fragments other than H, sooner than it returns to the gas. Otherwise, where no form stays the surface is taken to be clean, though a few molecules may still break there, and where only another form does, whose layer wasn't calculated, the precursor has no rate. A layer is full by our own cut-off on what a further molecule gains, and a missing molecule's site is as it was before the inhibitor came. Further bonds, cross-links and reactions of a molecule's leftover ligands are left out, and only a few sorts of loss were searched. A form that has given off a by-product is assumed not to return, though on a hydroxylated oxide it might, by taking a neighbouring OH's proton.", "the_inhibitor's_fate": {"TaN(100)": {"note": "These leave out a possible way of decomposing, which wasn't searched.", "r²SCAN+rVV10": ["stays", "stays", "has no known fate (its layer's energies and a lone molecule's disagree)"]}, "SiOCH": {"note": "These leave out its decomposition, which has no calculated rate.", "r²SCAN+rVV10": ["stays", "stays", "stays"], "rev-vdW-DF2": ["stays", "stays", "stays"], "optB88-vdW": ["stays", "stays", "stays"], "HSE06-D3(BJ)": ["stays", "stays", "stays"], "ωB97M-V": ["stays", "stays", "stays"]}}, "log10_of_the_precursor's_uptake_on_TaN(100)_over_that_on_SiOCH": {"without the inhibitor": {"r²SCAN+rVV10": ["16.7 to 20.6"], "rev-vdW-DF2": ["12.9 to 15.9", 11.8], "optB88-vdW": ["11.7 to 15.4", 11.5]}}, "at_250_C": {"the inhibitor": "By r²SCAN+rVV10, on TaN(100) the inhibitor stays, and on SiOCH it stays. On TaN(100) heat breaks up a better-held molecule of the layer in very roughly 10^2 s (C₄H₁₂NSi* → CH₃* + C₃H₉NSi*, +0.4 eV), though its fragments may rejoin. What that leaves can differ from the calculated gap. On TaN(100) the layer may decompose far sooner than calculated, by a scission that wasn't searched. On TaN(100) each of its molecules keeps a reactive group on its Si, whose further reactions are left out. On TaN(100) no rate is given for the layer's loss by H₂. On SiOCH one more molecule would still lower the free energy, by about 0.5 eV, so a real layer may be denser, and may block better. On SiOCH the layer that we call full hides only 26% of the face, not counting any groups of the face's own. On SiOCH each of its molecules keeps a reactive group on its Si, whose further reactions are left out. On SiOCH no rate is given for the layer's loss by heat. By rev-vdW-DF2 and optB88-vdW, on TaN(100) it has no known fate (its layer's energies and a lone molecule's disagree).", "without the inhibitor": "By r²SCAN+rVV10, on TaN(100) the precursor is taken up by reacting (Ru(EtCp)₂ → Ru(EtCp)* + EtCp*), at about 10^1 s⁻¹. On TaN(100) part of that reaction's way has no calculated top, so the rate may be too high. On SiOCH the precursor is taken up by reacting (O–H* + Ru(EtCp)₂ → O–Ru(EtCp)* + EtCpH), at under 10^-10 s⁻¹. On SiOCH part of that reaction's way has no calculated top, so the rate may be too high. Its calculated uptake is at least tenfold faster on TaN(100) by all 3 methods."}}}